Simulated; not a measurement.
{"formula": "Au4In3", "space_group": "I4/mmm", "property": "orbital make-up of the electronic states", "method": {"name": "r²SCAN, with Löwdin's projections of the states", "program": "our DFT code", "known_error": "In our tests on 61 crystals, our DFT code and VASP agreed within 0.05 eV on a centre and 1 point on a share nine times in ten, but another choice of orbitals often changes a share by 10 to 60% of itself, and typically moves a centre by 0.1 eV, or by 0.3 for an early metal's d and 0.7 for a metal's p."}, "notes": ["Our DFT code projects the states on free atoms' orbitals, made orthogonal by Löwdin's method, and our own script averages over energy, so counts and shares are approximate.", "A shell's centre is the mean energy of the middle 80% of its filled states, over all its element's atoms, and its marks are the means around their 10% and 90% points. Its count includes its share of the bonds, so a formally empty shell has one too.", "Energies are from the Fermi level, and states are counted down to −12 eV, or −17 for In 5s and In 5p. A shell may have gaps between its marks, so its centre is a mean and needn't be a level. Weight in a distant band can pull a mark far out, and the centre too.", "Densities of states are of both spins, and are converged to about 5%, except beside narrow peaks and in dips. Those at the Fermi level are averaged over about 0.1 eV, so beside a steep edge they take in its tail.", "The rest of the states lies in shells that aren't named, such as most elements' outer s, or in no orbital, as between the atoms. Most metals' empty p shells aren't projected on, so their neighbours' counts and shares take in part of that weight.", "These states are calculated without spin–orbit coupling, which would split Au 5d and In 5p."], "structure": {"cell": {"a": 3.812, "c": 19.573}, "sites": [["Au", "4e", 0, 0, 0.1485], ["Au", "4e", 0, 0, 0.431], ["In", "2a", 0, 0, 0], ["In", "4e", 0, 0, 0.2942]], "relaxed_in": "r²SCAN", "starting_structure": "a calculated one from the Alexandria database"}, "values": {"filled_shells": {"Au 5d": {"electrons_per_atom": 9.7, "centre_eV": -4.67, "lower_mark_eV": -6.0, "upper_mark_eV": -3.3}, "In 5s": {"electrons_per_atom": 1.3, "centre_eV": -5.59, "lower_mark_eV": -9.0, "upper_mark_eV": -1.0}, "In 5p": {"electrons_per_atom": 2.1, "centre_eV": -4.02, "lower_mark_eV": -7.9, "upper_mark_eV": -0.7}}, "states_at_the_fermi_level_per_eV_per_atom": 0.27, "mean_states_per_eV_per_atom_in_ranges_from_the_fermi_level": {"−1.5 to 0 eV": 0.32, "−0.3 to 0 eV": 0.29, "0 to 0.3 eV": 0.25, "0 to 1.5 eV": 0.28}, "shares_at_the_fermi_level_percent": {"In 5p": 44, "In 5s": 19, "Au 5d": 15, "the rest": 21}, "states_at_the_fermi_level_per_eV_per_atom_of_its_element": {"Au 5d": 0.07, "In 5s": 0.12, "In 5p": 0.27}}, "ground_state": {"method": "r²SCAN", "program": "our DFT code", "energy_above_hull_meV_per_atom": 65, "magnetic_order": "none"}, "notes_on_the_results": {"notes": ["Within 1.5 eV of the Fermi level the density of states, per eV and atom and averaged over about 0.1 eV, is highest (0.40) at the upper end of that range. Within 1.5 eV of the Fermi level it is lowest (0.24) at +0.20 eV."]}, "run_times": {"this_property": ["Our DFT code, r²SCAN single point with density of states (7 atoms, 10×10×10 k-mesh, 18×18×18 k-mesh for the density of states): 24 s on 16 vCPUs (AMD EPYC)."]}}